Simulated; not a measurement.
{"formula": "ErAu", "space_group": "Pm-3m", "property": "plasma frequency and Fermi velocity", "method": {"name": "r²SCAN", "program": "Our DFT code and BoltzTraP2 26.3.1", "known_error": "In our tests on 28 metals, its plasma frequencies missed the measured ones by 13% in the median and were mostly too high, most of all in the magnets Fe and FeSn, at 1.7 and 2.6 times the measured."}, "notes": ["BoltzTraP2 interpolated the bands from 168 irreducible k-points. The sums over the Fermi surface are at 300 K, without spin–orbit coupling. The plasma frequency is Drude's, unscreened. All electrons are taken to have one mean free path λ, which isn't calculated. Correlations that make electrons heavier are left out.", "The remaining notes are on the crystal's structure and ground state.", "A real form can lie above another if it is made at high pressure or temperature. DFT can also misrank two forms, as r²SCAN puts rutile above anatase, and hcp Co above bcc.", "Er is calculated as trivalent, with its 4f electrons held in the core, so their moment and levels are left out. Its PAW file is pslibrary's, regenerated with an added f projector that was set by agreement with VASP.", "The ground state's values with spin–orbit coupling are our DFT code's without it, plus the changes that VASP finds in r²SCAN, since our DFT code can't add it with our PAW files that hold 4f electrons in the core."], "structure": {"cell": {"a": 3.537}, "sites": [["Er", "1a", 0, 0, 0], ["Au", "1b", 0.5, 0.5, 0.5]], "relaxed_in": "r²SCAN", "starting_structure": "a measured one from the Crystallography Open Database"}, "values": {"plasma_frequency_eV": 5.84, "rms_fermi_velocity_1e5_m_per_s": 7.95, "resistivity_times_mean_free_path_1e-16_ohm_m2": 12.0}, "ground_state": {"method": "r²SCAN", "program": "our DFT code", "energy_above_hull_meV_per_atom": 32, "magnetic_order_without_4f_moments": "none"}, "notes_on_the_results": {"notes": ["On their own k-mesh, these sums have 0.46 states per eV and atom at the Fermi level.", "The remaining notes are on the crystal's structure and ground state.", "The crystal lies 32 meV per atom above another structure of this formula, one from the Materials Project in space group Cmcm."]}, "run_times": {"this_property": ["Our DFT code, r²SCAN single point with band energies, 3 runs (2 atoms, 11×11×11 k-mesh): from 6 s (bands at 70 k-points) to 7 s (bands at 320 k-points) on 4 vCPUs (AMD EPYC), summing to 19 s.", "BoltzTraP2, band interpolation and Boltzmann transport, 2 runs (2 atoms, 3 bands): 10 s (70 irreducible k-points) and 10 s (168 irreducible k-points) on 4 vCPUs (AMD EPYC).", "Together these used 2.6 vCPU-minutes."]}}